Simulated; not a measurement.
{"formula": "Zn2VO3(PO4)", "space_group": "Cm", "property": "surface energy and band edges", "of": {"face": "(0 0 1)", "terminations": ["half a plane of Zn, with 2 O at 0.97 Å beneath it as cut", "half a plane of Zn, with 2 O at 1.05 Å beneath it as cut"]}, "method": {"name": "r²SCAN on a slab", "program": "dft"}, "notes": ["The cut leaves half of one plane on each side, and a face that ends in a whole plane can have very different values.", "The cut breaks 22.3 Zn–O (1.97 to 2.34 Å) bonds per nm², for the two new faces together.", "The slab's two sides differ, so its energy and stress are their means, and any pair of numbers is in the order of the terminations.", "The slab is bare and stoichiometric. A learned potential (PET-OMat) chose its cut.", "The remaining notes are on the crystal's structure and ground state.", "In our tests on thirteen oxides of pentavalent V, the gap in r²SCAN was from 13% narrower than the measured one to 30% wider, and more often wider."], "caution": "Some of these results are doubtful; see the notes after them.", "values": {"mean_surface_energy_J_per_m2": null, "ionisation_energy_eV": null, "electron_affinity_eV": null}, "structure": {"cell": {"a": 6.43, "b": 8.359, "c": 4.78, "beta": 104.33}, "sites": [["Zn", "4b", 0, 0.1913, 0], ["V", "2a", 0.2612, 0, 0.596], ["P", "2a", 0.7231, 0, 0.4063], ["O", "2a", 0.1135, 0, 0.2444], ["O", "2a", 0.5249, 0, 0.5378], ["O", "2a", 0.9164, 0, 0.6752], ["O", "4b", 0.221, 0.3487, 0.2261], ["O", "4b", 0.2645, 0.1706, 0.7902]], "relaxed_in": "r²SCAN", "starting_structure": "a calculated one from the Open Quantum Materials Database", "slab": {"atoms": 55, "thickness_A": 23.2, "surface_cell": {"a": 5.27, "b": 5.27, "gamma": 104.9}}}, "ground_state": {"method": "r²SCAN", "program": "dft", "energy_above_hull_meV_per_atom": 6, "magnetic_order": "none"}, "notes_on_the_results": {"notes": ["As cut, the slab has an electric field inside, from a polar cut or from charge that passes between its sides, and it wasn't relaxed. Another termination of this face needn't have one. Such a field tilts a slab's levels, and makes its energy depend on its thickness. So its figures are unreliable, and none is given as a value."], "on_the_method": {"known_error": "None applies, since it gives no value."}}, "run_times": {"this_property": ["The learned potential PET-OMat, first guess at the structure, which DFT may not use (11 atoms): 9 s on 4 vCPUs (Intel Xeon).", "The learned potential PET-OMat, screening and relaxations of candidate slabs, 5 runs (at most 128 atoms): from 82 s (1 face) to 7.3 min (14 faces) on 16 vCPUs (Intel Xeon), summing to 15 min.", "r²SCAN single point, 12 runs: from 14 s (33 atoms, 20 k-points, cell with vacuum) to 6.0 min (99 atoms, 54 k-points, cell with vacuum) on 16 vCPUs (AMD EPYC), summing to 17 min.", "r²SCAN single point, 6 runs: from 11 s (11 atoms, 96 k-points) to 21 s (33 atoms, 6 k-points, cell with vacuum) on 4 vCPUs (AMD EPYC), summing to 95 s.", "r²SCAN relaxation in a fixed cell, 2 runs (12 k-points, cell with vacuum, 6 steps): 17 s (33 atoms) and 27 s (55 atoms) on 16 vCPUs (AMD EPYC).", "r²SCAN single point with band energies (55 atoms, 20 k-points, bands at 29 k-points, cell with vacuum): 46 s on 16 vCPUs (AMD EPYC).", "r²SCAN single point with band energies, 2 runs (11 atoms, bands at 1 k-point): 8 s (80 k-points) and 9 s (75 k-points) on 4 vCPUs (AMD EPYC).", "HSE06 single point with band energies (11 atoms, 80 k-points, bands at 3 k-points): 20 s on 16 vCPUs (AMD EPYC).", "HSE06 single point (33 atoms, 6 k-points, cell with vacuum): 26 s on 16 vCPUs (AMD EPYC).", "Together these used 9.3 vCPU-hours.", "These runs were for 5 cuts of its faces together."]}}